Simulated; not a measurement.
{"formula": "KPuGeO5", "space_group": "C2/c", "property": "effective masses", "method": {"name": "r²SCAN without spin–orbit coupling or phonons, as the bare bands' conductivity masses, averaged over each edge's carriers at 300 K", "program": "The DFT code and BoltzTraP2 26.3.1"}, "notes": ["A carrier's mass is the harmonic mean over directions.", "The distance to the next band is the least at one k-point, among the states within 0.1 eV of the edge.", "A density-of-states mass is that of one band with both spins which would hold as many carriers.", "The moments are held in their order, which a real crystal may have lost at 300 K. Another order, even of nearly the same energy, can halve or double a heavy mass.", "Values are capped at 50 mₑ. A heavier mass is only rough, and the interpolation's noise can make it far too light.", "In reality an actinide's 5f bands are much changed by spin–orbit coupling and by correlation, which are left out, so the figures for any edge that is made of them are only a rough guide.", "Coordinates of k are in the reciprocal axes of the conventional cell.", "The remaining notes are on the crystal's structure and ground state.", "A partly filled 5f shell has several states in r²SCAN, and a calculation can end in one that is up to 0.1 eV per atom above the lowest, with another gap and another ranking of the magnetic orders.", "r²SCAN puts the filled 5f levels of plutonium too high and the empty ones too low, so the real gap may be much wider than r²SCAN's, as it was by 1.5 to 2 eV in our tests of three dioxides.", "r²SCAN can choose the wrong magnetic order, or give one to a crystal that really has none."], "caution": "Some of these results are doubtful; see the notes after them.", "structure": {"cell": {"a": 7.277, "b": 9.611, "c": 7.84, "beta": 115.11}, "sites": [["K", "4e", 0, 0.3355, 0.25], ["Pu", "4a", 0, 0, 0], ["Ge", "4e", 0, 0.6879, 0.25], ["O", "4e", 0, 0.0669, 0.25], ["O", "8f", 0.093, 0.2067, 0.6195], ["O", "8f", 0.1913, 0.4238, 0.903]], "relaxed_in": "r²SCAN", "starting_structure": "a calculated one from the Alexandria database"}, "values": {"electron_mass_mₑ": 18, "electron_masses_by_direction_mₑ": {"along c": 6.4, "along b": "over 50", "normal to the bc plane": "over 50"}, "electron_density_of_states_mass_mₑ": 15, "effective_density_of_conduction_states_at_300_K_per_cm3": 1.4e+21, "conduction_bottom_at": "zone-boundary point k = (0, 1, 0)", "distance_to_the_next_conduction_band_of_its_spin_eV": 0.0, "distance_to_the_conduction_bottom_of_the_other_spin_eV": 0.61, "hole_mass_mₑ": 3.8, "hole_masses_by_direction_mₑ": {"at 3° from c": 1.8, "at 3° from the normal to the bc plane": 5.9, "along b": 16}, "hole_density_of_states_mass_mₑ": 2.9, "effective_density_of_valence_states_at_300_K_per_cm3": 1.3e+20, "valence_top_at": "Γ", "distance_to_the_next_valence_band_of_its_spin_eV": 0.29, "distance_to_the_valence_top_of_the_other_spin_eV": 1.05}, "ground_state": {"method": "r²SCAN", "program": "dft", "energy_above_hull_meV_per_atom": 65, "magnetic_order": "ferromagnetic"}, "notes_on_the_results": {"notes": ["The conduction band comes within 0.02 eV of its bottom at Γ too.", "Electrons, whose edge lies at the zone-boundary point k = (0, 1, 0): 6.36 mₑ along c, 210 along b and 220 normal to the bc plane, with a harmonic mean of 18.0. Their band comes within 0.02 eV of that edge at Γ, where the gap counts as direct. Their density-of-states mass, that of one band with both spins which would hold as many carriers as all their valleys do, is 14.5 mₑ. At the edge's own wavevector, the next band of its spin lies 0.11 eV higher. Among the states within 0.1 eV of the edge, that vertical distance falls to zero. The other spin's edge lies about 0.61 eV higher.", "HSE06 puts the conduction bottom at Γ, so the electrons' masses may differ from these.", "HSE06 puts the valence top at zone-boundary point k = (0.5, 0.5, 0), so the holes' masses may differ from these.", "The gap of these bands, 0.92 eV, is well under HSE06's, 2.22, so their edges may be other states than the real ones, or have other shapes.", "The remaining notes are on the crystal's structure and ground state.", "The ground state's moments on plutonium are the spins alone, without the orbital moments that spin–orbit coupling brings. The real moments on plutonium, and their order, may be quite different, or they may vanish."], "on_the_method": {"known_error": "We have no test on magnets or on bands as narrow as its electrons' and holes', whose masses depend strongly on the functional, and whose real carriers often hop as small polarons."}}, "run_times": {"this_property": ["r²SCAN single point with band energies, 5 runs (16 atoms, 288 k-points, spin-polarised): from 1.9 min (bands at 69 k-points) to 5.0 min (bands at 320 k-points) on 16 vCPUs (Intel Xeon), summing to 17 min.", "BoltzTraP2, band interpolation and Boltzmann transport (16 atoms, 9 bands, 399 irreducible k-points): 6 s on 4 vCPUs (Intel Xeon).", "Together these used 4.7 vCPU-hours."]}}